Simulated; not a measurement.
{"formula": "Hf9In2Ga", "space_group": "P4/mmm", "property": "Bader charges", "method": {"name": "r²SCAN, with Bader's analysis of the density", "program": "our DFT code", "known_error": "In our tests on over 100 crystals, our DFT code's and VASP's mean charges of an element differed by 0.01 e in the median, and by about 0.3 e at most, in perchlorates, where our DFT code's match a calculation with all the electrons."}, "notes": ["Sites are numbered by element in the order of the structure's list, and are given only where an element's atoms differ by 0.05 e or more.", "A Bader charge is not an oxidation state: in a salt it's usually smaller, and in an alloy it also counts how the atoms share the space.", "Our own script averages the atoms' charges, and gives any maximum of the density on a bond between two like atoms of a non-metal or metalloid to those atoms.", "Electrons between the atoms, as in an electride, count as an atom's unless the density has a maximum there.", "The values leave out spin–orbit coupling."], "values": {"mean_charges_e": {"Hf": 0.44, "In": -1.29, "Ga": -1.36}, "charges_of_unlike_sites_e": {"Hf1": 0.36, "Hf2": 0.42, "Hf3": 0.47, "Hf4": 0.45}, "mean_basin_volumes_Å3": {"Hf": 19.6, "In": 26.0, "Ga": 23.0}}, "structure": {"cell": {"a": 4.377, "c": 13.117}, "sites": [["Hf", "1a", 0, 0, 0], ["Hf", "2e", 0, 0.5, 0.5], ["Hf", "2g", 0, 0, 0.33], ["Hf", "4i", 0, 0.5, 0.1602], ["In", "2h", 0.5, 0.5, 0.3305], ["Ga", "1c", 0.5, 0.5, 0]], "relaxed_in": "r²SCAN", "starting_structure": "a calculated one from the Alexandria database"}, "ground_state": {"method": "r²SCAN", "program": "our DFT code", "energy_above_hull_meV_per_atom": 35, "magnetic_order": "none"}, "run_times": {"this_property": ["Our DFT code, r²SCAN single point with Bader charges (12 atoms, 384 k-points): 65 s on 4 vCPUs (Intel Xeon)."]}}